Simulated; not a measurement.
{"formula": "ZnSiP2", "space_group": "I-42d", "property": "point defect", "of": {"defect": "Si vacancy"}, "method": {"name": "HSE06 supercell at one k-point, with the atoms held where r²SCAN left them after a search in PBEsol, and corrected for its size", "program": "VASP 6.6.1, with our DFT code for the band gap and the permittivities, and pydefect 0.10.1 for the correction", "known_error": "This sort of defect wasn't checked systematically, but donors' levels deeper than 0.1 eV were 0.3 eV from measured ones on average, and anion vacancies' 0.5 eV."}, "notes": ["Charges from +2 to −4 were calculated, in a supercell of 48 atoms whose images lie 10.0 Å apart. There, at one mean-value k-point, away from Γ, VASP relaxed 46 defect structures with PBEsol, and then, with r²SCAN, the best at each charge that the defect held. A relaxation stops, often at its first step in the second functional, once it is predicted to gain under 4 meV more in the first or 8 meV in the second, and that gain is counted. One that runs out of steps may have up to 50 meV left. The size correction (after Kumagai and Oba) uses a static permittivity of 11.2 to 11.3 by axis.", "At a charge of −2 or above, the vacancy's holes can bond the anions around it in many ways. So further starting structures brought those anions together, or moved one towards the empty site. The most promising new structures, if any, were also relaxed in r²SCAN, and count where it finds them clearly lower. A still lower one isn't ruled out.", "The remaining notes are on the crystal's structure and ground state.", "The gap in r²SCAN is typically 20 to 30% too narrow, by our tests."], "caution": "Some of these results are doubtful; see the notes after them.", "structure": {"cell": {"a": 5.378, "c": 10.466}, "sites": [["Zn", "4a", 0, 0, 0], ["Si", "4b", 0, 0, 0.5], ["P", "8d", 0.2668, 0.25, 0.125]], "relaxed_in": "r²SCAN", "starting_structure": "a calculated one from the Open Quantum Materials Database"}, "values": {"host_band_gap_eV": 1.99, "stable_charges": null, "transition_levels": [{"charges": "+2/+1", "above_valence_band_eV": 0.47, "below_conduction_band_eV": 1.52}, {"charges": "+1/0", "above_valence_band_eV": 0.77, "below_conduction_band_eV": 1.21}, {"charges": "0/-3", "above_valence_band_eV": null, "below_conduction_band_eV": null}]}, "ground_state": {"method": "r²SCAN", "program": "our DFT code", "energy_above_hull_meV_per_atom": 0, "magnetic_order": "none"}, "notes_on_the_results": {"notes": ["VASP then ran HSE06 on eight of the defect's structures and on the perfect cell, with the atoms held. Those are the states that were stable in r²SCAN or might become so, and the hybrid hasn't tested any other charge. The valence-band top is the perfect cell's highest level, moved by r²SCAN's step from its k-point to the true top, and the gap of 2.0 eV is HSE06's by our DFT code.", "A hybrid can put a charge's structures and spins in another order than r²SCAN does, and tends to favour bonds between anions. So any other one that r²SCAN had relaxed was to be repeated too, if by r²SCAN's differences of energy it would come within 0.2 eV of being stable in HSE06, or within 0.8 eV where it has more such bonds than r²SCAN's choice. That added two runs, at a charge of −2. For the charge of −2, a state with one more such bond and no unpaired electron lies 0.05 eV below the first one that HSE06 ran, and takes its place. r²SCAN had put it 0.25 eV above its own choice.", "The level (+2/+1) lies 0.47 eV above the valence-band top and 1.52 eV below the conduction-band bottom. (+1/0) lies 0.77 eV above the valence-band top and 1.21 eV below the conduction-band bottom.", "At a charge of −3, with one unpaired electron and 65% of the atoms' spin on two P, its 4 nearest P (at first 2.26 Å away) move about 0.15 Å inwards. At a charge of 0, one P atom nearby moves 2.2 Å, into the empty site, and then has 3 P at 2.22 to 2.26 Å. At a charge of +1, with one unpaired electron and 48% of the atoms' spin on one Si, one P atom nearby moves 2.1 Å, into the empty site, and then has 3 P at 2.22 to 2.25 Å. At a charge of +2, one P atom nearby moves 2.1 Å, into the empty site, and then has 3 P at 2.22 to 2.24 Å.", "At a charge of 0, +1 and +2 it has in effect become P on Si's site beside a vacancy of P. No barrier to that change was calculated, so a plain vacancy may persist, with other levels. Only the nearest neighbours are listed, so longer bonds may be left out.", "The closed shell at a charge of −4 didn't come out stable, but may be, since in r²SCAN the size correction and the valence-band top's move to HSE06's come to over two thirds of its level's height.", "The study in r²SCAN has these doubts, which the hybrid hasn't tested. With the Fermi level at the conduction-band bottom, Zn on Si's site and a distant vacancy of Zn together cost 2.2 eV less, so there this vacancy may turn into such a pair.", "Separate calculations, on this crystal or similar ones, suggest that, at a charge of −3 or −4, the vacancy may have a lower structure than this search found, in which an atom of another element has left its own site for the empty one. So the values that this is estimated to change most aren't given, and others may be off by some tenths of an eV. The other values and notes are for the structures that were found, which may persist behind a barrier that wasn't calculated."]}, "run_times": {"this_property": ["Our DFT code, r²SCAN single point (8 atoms, 75 k-points): 4 s on 4 vCPUs (AMD EPYC).", "Our DFT code, HSE06 single point with band energies (8 atoms, 75 k-points, bands at 2 k-points): 25 s on 16 vCPUs (AMD EPYC).", "Our DFT code, r²SCAN single point with band energies (8 atoms, 147 k-points, bands at 4 k-points): 4 s on 4 vCPUs (AMD EPYC).", "Our DFT code, r²SCAN DFPT Γ-point phonons, permittivity and Born charges with their ground state (8 atoms, 5×5×5 k-mesh, further k-points of its own for the field's response): 18 s on 16 vCPUs (AMD EPYC).", "pydefect, finite-size charge corrections, 55 runs: 2 to 4 s each on 4 vCPUs, summing to 2.1 min.", "Its runs, timed or not, include those on the perfect crystal, and the semilocal search for the defect's structures."]}}